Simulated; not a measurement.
{"reaction": "Sn(SiCl3)Cl3 → SnCl3 + SiCl3", "what": "Loss of SiCl3 from trichloro(trichlorosilyl)tin as a radical, in the gas", "ligands": {"SiCl3": "trichlorosilyl"}, "about": "Each species is calculated as one uncharged molecule in vacuum, in its lowest form found, whatever its form in a real solid, liquid or vapour. Molecules are chosen to fill series, and some have never been made.", "series": ["Loss of SiCl3 from M(SiCl3)Cl3 as a radical, in the gas", "Loss of X from SnCl3X as a radical, in the gas"], "method": {"program": "The DFT code, in Gaussian basis sets, with all electrons and scalar relativity (X2C).", "structures": "Shapes, conformers and spins were searched with the learned potential OrbMol-v2. The lowest few of each spin were then relaxed in PBE0-D3(BJ), which also gave the harmonic vibrations. That used x2c-TZVPPall on C and H, and the energies' basis on other atoms.", "energies": "Single points on those structures, each with a search for lower electronic states, in x2c-TZVPPall (quadruple zeta from K on) with added diffuse functions, and with no counterpoise correction. Open shells are unrestricted, and so is a singlet where that lowers it. Each species has the spin that is lowest in ωB97M-V, which is the main method. ωB97M(2) is a double hybrid.", "CCSD(T)": "On restricted Hartree–Fock orbitals, in x2c-TZVPPall, plus MP2's change on going to x2c-QZVPPall with added diffuse functions. Hf to Hg instead have cc-pwCVTZ-PP and cc-pwCVQZ-PP, with core potentials. The valence is correlated, with any shells just under it, and the rest is frozen. It isn't extrapolated to a complete basis.", "thermal_terms": "An ideal gas at 1 bar, of rigid rotors with PBE0-D3(BJ)'s unscaled harmonic vibrations. The entropy of modes under about 100 cm⁻¹ is damped by Grimme's formula. Only one conformer counts, so entropies and free energies of floppy molecules are rough. All the methods share these terms, and the spin–orbit shift.", "charges_and_bond_orders": "Intrinsic charges and spin populations come from the DFT code's own form of intrinsic atomic orbitals, and bond orders are Wiberg–Mayer indices in similar orbitals.", "spin_orbit_coupling": "Its shift is that of self-consistent two-component PBE0, in a triple-zeta basis with spin–orbit core potentials on heavy atoms. A light degenerate radical has its first-order lowering instead, and a free F, Cl or Br atom has its hydride's shift plus that lowering (an atom's from the DFT code's built-in PBE atom)."}, "check_against_measurements": "On 36 measured main-group bond enthalpies (nearly all to H, halogens or alkyls, and none of them to Ga or In), ωB97M-V is off by a mean of 10 kJ/mol (3.1%), and passes the marks that were set beforehand. Its changes between like molecules are 18% off, and 40 of the 40 clear ones have the right sign. The other methods' mean errors are PBE0-D3(BJ) 4.7% on 39, r²SCAN-D4 5.4% on 39, ωB97M(2) 3.3%, CCSD(T) 3.3% on 38. Cases that the two ωB97M functionals were probably fitted to don't count for those.", "check_of_the_search": "Of 139 random reactions that were searched again, with 2.5 times the effort and other random starts, 0 of 263 species and 2 of 32 saddles came out over 4 kJ/mol lower. The largest fall in a barrier was 41 kJ/mol (13%). The reaction enthalpies moved by a mean of 0.1 kJ/mol (0.04%). That leaves out 1 whose repeat hadn't ended.", "products_less_reactants": {"enthalpy_at_298_K_kJ_per_mol": {"ωB97M-V": 253.6, "PBE0-D3(BJ)": 242.2, "r²SCAN-D4": 225.7, "ωB97M(2)": 260.3, "CCSD(T)": 257.8}, "agreement": "The 5 values agree on its sign. They span 35 kJ/mol, or 14% of ωB97M-V's.", "its_parts_kJ_per_mol": {"ωB97M-V electronic energy": 259.7, "spin–orbit shift": 0.0, "PBE0-D3(BJ) zero-point energy": -4.4, "heating to 298 K": -1.7}, "PBE0-D3(BJ)_entropy_at_298_K_J_per_mol_K": 183, "ωB97M-V_Gibbs_energy_at_1_bar_kJ_per_mol": {"298 K": 199, "500 K": 159, "700 K": 119}, "D3(BJ)_dispersion's_part_of_PBE0's_value_kJ_per_mol": 16.7}, "the_broken_bond_in_PBE0-D3(BJ)": {"ligand": "SiCl3", "distances_Å": {"Sn–Si": 2.573}, "bond_order": 0.76, "relaxed_force_constant_N_per_m": 138, "ligand's_intrinsic_charge_e": 0.05, "ligand's_Bader_charge_e": 0.03, "electronic_energy_to_part_the_unrelaxed_fragments_kJ_per_mol": 249, "their_relaxation_afterwards_kJ_per_mol": {"the rest": -1, "the ligand": -1}}, "ceilings_on_the_rate": {"method": "A rough ceiling, as no path was searched: the equilibrium constant, times the rate at which the two products would rejoin if every collision of hard spheres 5 Å across did so, and at most kT/h. A barrier to rejoining, a change of spin or the need to line up makes the real rate lower, perhaps by powers of ten. It's the forward rate alone, in the high-pressure limit, so a small molecule at a reactor's pressure can be far slower, and a surface far faster. The rates aren't checked against measurements, and an error of 10 kJ/mol changes one 8-fold at 300 °C. The methods share their entropies, whose error can be tenfold too, and isn't in the spread.", "200 °C": {"log10_of_the_rate_per_s": {"ωB97M-V": -8.5, "PBE0-D3(BJ)": -7.2, "r²SCAN-D4": -5.4, "ωB97M(2)": -9.2, "CCSD(T)": -9.0}, "spread_across_methods_in_powers_of_ten": 3.8, "in_ωB97M-V": {"set_by": "the products' parting", "ΔH_kJ_per_mol": 251, "log10_of_the_prefactor_of_exp(−ΔH/RT)_per_s": 19.2}}, "300 °C": {"log10_of_the_rate_per_s": {"ωB97M-V": -3.5, "PBE0-D3(BJ)": -2.5, "r²SCAN-D4": -1.0, "ωB97M(2)": -4.2, "CCSD(T)": -3.9}, "spread_across_methods_in_powers_of_ten": 3.2, "in_ωB97M-V": {"set_by": "the products' parting", "ΔH_kJ_per_mol": 250, "log10_of_the_prefactor_of_exp(−ΔH/RT)_per_s": 19.2}}, "400 °C": {"log10_of_the_rate_per_s": {"ωB97M-V": -0.1, "PBE0-D3(BJ)": 0.8, "r²SCAN-D4": 2.1, "ωB97M(2)": -0.6, "CCSD(T)": -0.4}, "spread_across_methods_in_powers_of_ten": 2.7, "in_ωB97M-V": {"set_by": "the products' parting", "ΔH_kJ_per_mol": 248, "log10_of_the_prefactor_of_exp(−ΔH/RT)_per_s": 19.2}}}, "species": [{"species": "Sn(SiCl3)Cl3", "name": "trichloro(trichlorosilyl)tin", "formula": "Cl6SiSn", "spin": "singlet", "starts_relaxed": {"by the learned potential": 16, "by DFT, until clearly higher": 5}, "in_PBE0-D3(BJ)": {"bonds_to_the_centre": [{"ligand": "SiCl3", "count": 1, "distances_Å": {"Sn–Si": 2.573}, "bond_order": 0.76, "relaxed_force_constant_N_per_m": 138, "ligand's_intrinsic_charge_e": 0.05}, {"ligand": "Cl", "count": 3, "distances_Å": {"Sn–Cl": 2.309}, "bond_order": 0.84, "relaxed_force_constant_N_per_m": 231, "ligand's_intrinsic_charge_e": -0.35}], "angles_degrees": {"Cl–Sn–Cl": [107], "Cl–Sn–Si": [112]}, "centre's_charge_e": {"intrinsic": 1.01, "Bader": 1.61}, "dipole_moment_D": 2.38, "highest_filled_level_eV": -8.77, "orbital_gap_eV": 6.14, "zero_point_energy_kJ_per_mol": 25.9, "entropy_at_298_K_J_per_mol_K": 485, "strongest_harmonic_infrared_bands_[cm⁻¹,km/mol]": [[150, 30], [371, 51], [386, 113], [521, 85], [613, 254]], "atoms_Å": "Sn 0.000 0.000 0.000; Cl -2.739 -2.558 -0.086; Si -1.526 -1.559 -1.364; Cl -0.362 -2.860 -2.392; Cl -2.620 -0.434 -2.645; Cl -1.223 1.531 1.222; Cl 1.306 -1.179 1.497; Cl 1.431 1.199 -1.360"}}, {"species": "SnCl3", "name": "tin trichloride", "formula": "Cl3Sn", "spin": "doublet", "⟨S²⟩_in_ωB97M-V": 0.755, "starts_relaxed": {"by the learned potential": 16, "by DFT, until clearly higher": 3}, "in_PBE0-D3(BJ)": {"bonds_to_the_centre": [{"ligand": "Cl", "count": 3, "distances_Å": {"Sn–Cl": 2.331}, "bond_order": 0.89, "relaxed_force_constant_N_per_m": 207, "ligand's_intrinsic_charge_e": -0.33}], "angles_degrees": {"Cl–Sn–Cl": [108]}, "centre's_charge_e": {"intrinsic": 1.0, "Bader": 1.58}, "centre's_intrinsic_spin_population": 0.59, "dipole_moment_D": 1.97, "highest_filled_level_eV": -7.72, "orbital_gap_eV": 2.65, "zero_point_energy_kJ_per_mol": 8.3, "entropy_at_298_K_J_per_mol_K": 348, "strongest_harmonic_infrared_bands_[cm⁻¹,km/mol]": [[118, 6], [345, 10], [366, 146]], "atoms_Å": "Sn 0.000 0.000 0.000; Cl -1.473 1.237 1.317; Cl 0.089 1.012 -2.099; Cl 2.119 0.175 0.958"}}, {"species": "SiCl3", "name": "trichlorosilyl radical", "formula": "Cl3Si", "smiles": "Cl[Si](Cl)Cl", "spin": "doublet", "⟨S²⟩_in_ωB97M-V": 0.752}], "run_times": ["search over shapes, conformers and spins, with the learned potential OrbMol-v2, 3 runs (4 to 8 atoms): 11 to 28 s each on 4 vCPUs (AMD EPYC).", "PBE0-D3(BJ) relaxations and vibrations, in the DFT code (8 atoms): 686 s on 8 vCPUs (AMD EPYC).", "single points in four functionals, with PBE0's charges and bond orders, in the DFT code (8 atoms): 117 s on 8 vCPUs (AMD EPYC).", "PBE0-D3(BJ) relaxations and vibrations, in the DFT code, 2 runs (4 atoms): 72 to 277 s each on 4 vCPUs (AMD EPYC).", "single points in four functionals, with PBE0's charges and bond orders, in the DFT code, 2 runs (4 atoms): 17 to 46 s each on 4 vCPUs (AMD EPYC).", "PBE0 single points without and with spin–orbit coupling, in the DFT code, 3 runs (4 to 8 atoms): 14 to 43 s each on 4 vCPUs (AMD EPYC).", "CCSD(T) in a triple-zeta basis, and MP2 in a quadruple-zeta one, in the DFT code (8 atoms): 155 s on 16 vCPUs (AMD EPYC).", "CCSD(T) in a triple-zeta basis, and MP2 in a quadruple-zeta one, in the DFT code, 2 runs (4 atoms): 16 to 57 s each on 8 vCPUs (AMD EPYC).", "PBE0-D3(BJ) single points of the two unrelaxed fragments, in the DFT code (4 atoms): 10 s on 4 vCPUs (AMD EPYC)."]}